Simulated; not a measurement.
{"formula": "MgZnS2", "space_group": "Pna2_1", "property": "Pockels effect", "method": {"name": "r²SCAN perturbation theory for χ⁽²⁾, the Raman tensors, the Born charges and the vibrations at Γ, in a clamped cell at 0 K and at low optical frequency", "program": "The DFT code, with our own scripts for combining those by Veithen, Gonze and Ghosez's formula", "known_error": "In our tests on ten bulk crystals with gaps over 1.5 eV in r²SCAN, a main entry was typically 16% from the measured one and 0.6 to 1.3 times it, but three or four times off against films of AlN and GaN, and other entries were rougher."}, "notes": ["r is in Voigt's notation, with x, y and z along a, b and c. Symmetry gives the entries that aren't listed, and all change sign in the inverted crystal.", "Each largest value is over all polarisations of the light and directions of the field. The field's sense, which isn't given, is the one that makes r positive, and its parts' signs follow that.", "A field E changes the refractive index n by −n³rE/2.", "The remaining notes are on the crystal's structure and ground state.", "The gap in r²SCAN is typically 20 to 30% too narrow, by our tests."], "values": {"largest_r_pm_per_V": 0.42, "largest_n3r_pm_per_V": 4.06, "largest_n3r_over_the_permittivity_along_the_field_pm_per_V": 0.53, "of_the_largest_r": {"light_polarised": "along c", "field": "along c", "electrons_part_pm_per_V": 0.72, "ions_part_pm_per_V": -0.3, "clamped_permittivity_along_the_field": 7.68, "vibrations_that_give_most": [{"frequency_cm-1": 294, "part_pm_per_V": -0.33, "kinetic_energy": "70% on S, 16% on Zn and 15% on Mg"}, {"frequency_cm-1": 141, "part_pm_per_V": 0.12, "kinetic_energy": "36% on S, 34% on Mg and 29% on Zn"}, {"frequency_cm-1": 339, "part_pm_per_V": -0.06, "kinetic_energy": "53% on S and 47% on Mg"}]}, "r_pm_per_V": {"r33": -0.42, "r42": 0.35, "r51": 0.31, "r13": 0.3, "r23": 0.28}, "electrons_parts_pm_per_V": {"r33": -0.72, "r42": 0.37, "r51": 0.37, "r13": 0.38, "r23": 0.38}, "ions_parts_pm_per_V": {"r33": 0.3, "r42": -0.02, "r51": -0.06, "r13": -0.08, "r23": -0.1}, "refractive_indices_for_light_polarised": {"along a": 2.115, "along b": 2.109, "along c": 2.131}}, "structure": {"cell": {"a": 6.774, "b": 7.842, "c": 6.363}, "sites": [["Mg", "4a", 0.0871, 0.1236, 0], ["Zn", "4a", 0.0802, 0.6258, 0.0021], ["S", "4a", 0.0743, 0.6183, 0.3703], ["S", "4a", 0.091, 0.1321, 0.3857]], "relaxed_in": "r²SCAN", "starting_structure": "a calculated one from the Alexandria database"}, "ground_state": {"method": "r²SCAN", "program": "dft", "energy_above_hull_meV_per_atom": 23, "magnetic_order": "none"}, "notes_on_the_results": {"notes": ["The electrons' response keeps r²SCAN's own gap, which is about 3.5 eV on its k-mesh, though a mesh can miss the band edges. The cell is clamped, as above its acoustic resonances, so the part that a piezoelectric strain adds is left out.", "The product n³r is largest for about the same light and field as r.", "The ratio of n³r to the clamped permittivity along the field is largest for about the same light and field as r."]}, "run_times": {"this_property": ["r²SCAN DFPT Raman tensors and χ⁽²⁾ with their ground state (16 atoms, 18 k-points, 150-point k-mesh for the density and further k-points of its own for the field's response): 4.2 min on 16 vCPUs (Intel Xeon).", "r²SCAN DFPT Γ-point phonons, permittivity and Born charges with their ground state (16 atoms, 36 k-points, further k-points of its own for the field's response): 67 s on 16 vCPUs (AMD EPYC).", "Together these used 85 vCPU-minutes."]}}